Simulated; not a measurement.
{"formula": "La4Co2Ag", "space_group": "Cmcm", "property": "relaxed structure and formation energy", "method": {"name": "r²SCAN", "program": "dft", "known_error": "On alloys and other crystals with few anions or none in our tests, it missed measured formation enthalpies by 0.05 eV per atom and volumes by 1.5% on average. Its competing phases and elements may have used any of our builds. Put on one zero, their energies agreed within 0.13 meV per atom in nine of ten, but about one magnetic run in fifty ended in another state."}, "notes": ["A learned potential took the relaxation's first steps, and DFT finished it. No distortion of lower symmetry was looked for, except any that an order of spins or orbitals brings, so the crystal may be unstable against one.", "The hull is built from a list of measured and predicted phases of these elements, in the same method. Most of those were relaxed by a learned potential and then loosely by DFT, which in a few left the potential's cell as it was.", "In our tests the cohesive energies of 22 transition metals missed by 0.4 eV per atom on average, and a compound carries its elements' errors in proportion.", "The states at the Fermi level are averaged over about 0.1 eV.", "A label such as La1 counts that element's sites, in the structure's order.", "The formation energy is relative to double hcp La, ferromagnetic fcc Co (lower in r²SCAN than its usual form) and fcc Ag.", "Our list of phases has no other structure of this formula, so none was compared.", "r²SCAN puts the magnetic metals Cr, Fe and Co too low in energy beside many of their compounds, so one that has been made can seem unstable, most of all where that element is among its competing phases. In our tests, the formation energies of CoSb, Co₂P, Zr₂Co, HfCo₂, FeGe, FeSi and Cr₃Si lay about 0.1 to 0.2 eV per atom above measured ones, but those of Pt's alloys with Cr or Fe (CrPt₃, FePt, FePt₃ and Fe₃Pt) lay about as far below."], "values": {"formation_energy_eV_per_atom": -0.047, "energy_above_hull_meV_per_atom": 76, "cohesive_energy_eV_per_atom": 4.05, "band_gap_eV": 0.0, "states_at_fermi_level_per_eV_per_atom": 0.78, "unenhanced_sommerfeld_coefficient_mJ_per_K2_per_mol_of_atoms": 1.84, "density_g_per_cm3": 6.98, "volume_Å3_per_atom": 26.56, "magnetic_order": "none", "dimensions_of_bonding": 3, "is_polar": false, "nearest_neighbours_Å": {"La–Co": 2.42, "La–Ag": 3.31}, "neighbours": {"La1": "4 Co at 2.72 Å, 2 Ag at 3.56 Å and 6 La (2 at 3.63 and 4 at 3.78 Å)", "La2": "2 Co at 2.72 Å (173° apart), 3 Ag (2 at 3.31 and 1 at 3.63 Å) and 4 La at 3.80 Å", "La3": "3 Co (1 at 2.42 and 2 at 3.25 Å), 2 Ag at 3.33 Å and 8 La at 3.63 to 3.87 Å", "Co": "6 La (1 at 2.42, 3 at 2.72 and 2 at 3.25 Å) and 1 Co at 2.76 Å", "Ag": "9 La at 3.31 to 3.63 Å"}, "lowest_mixture_of_other_formulas": [{"formula": "La3CoAg", "space_group": "Pnma", "share_of_atoms": 0.714, "formation_energy_eV_per_atom": -0.143, "structure_is_by_analogy": true}, {"formula": "LaCo", "space_group": "P6_3/mmc", "share_of_atoms": 0.286, "formation_energy_eV_per_atom": -0.07, "structure_is_from": "our own calculations"}], "energy_above_that_mixture_meV_per_atom": 76}, "structure": {"cell": {"a": 4.685, "b": 11.945, "c": 13.287}, "sites": [["La", "4a", 0, 0, 0], ["La", "4c", 0, 0.4103, 0.25], ["La", "8f", 0, 0.2806, 0.6042], ["Co", "8f", 0, 0.3961, 0.0453], ["Ag", "4c", 0, 0.1063, 0.25]], "relaxed_in": "r²SCAN", "before_relaxation": {"source": "a calculated one from the Alexandria database", "space_group": "Cmcm", "cell": {"a": 4.636, "b": 12.123, "c": 13.375}, "sites": [["La", "4a", 0, 0, 0], ["La", "4c", 0, 0.4225, 0.25], ["La", "8f", 0, 0.274, 0.606], ["Co", "8f", 0, 0.3938, 0.0503], ["Ag", "4c", 0, 0.1149, 0.25]]}}, "notes_on_the_results": {"notes": ["No lower state came from starting with parallel or opposed spins."]}, "run_times": {"relaxation_and_ground_state": ["The learned potential PET-OMat, first guess at the structure, which DFT may not use (14 atoms): 10 s on 4 vCPUs (Intel Xeon).", "r²SCAN single point, 2 runs (14 atoms): 32 s (96 k-points, light settings) and 78 s (24 k-points, spin-polarised) on 4 vCPUs (AMD EPYC).", "r²SCAN single point, 9 runs: from 12 s (14 atoms, 96 k-points, spin-polarised, light settings) to 1.8 min (28 atoms, 48 k-points, spin-polarised, light settings) on 16 vCPUs (AMD EPYC), summing to 5.6 min.", "r²SCAN relaxation (14 atoms, 96 k-points, 9 steps): 26 s on 16 vCPUs (AMD EPYC).", "r²SCAN single point with band energies (14 atoms, 180 k-points, bands at 154 k-points): 38 s on 16 vCPUs (AMD EPYC).", "Together these used 1.9 vCPU-hours."]}}